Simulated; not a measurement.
{"formula": "CrB2", "space_group": "P6/mmm", "property": "sound speeds, the Debye temperature, and rough estimates of the thermal conductivity", "method": {"name": "Christoffel's equation for sound, starting from the crystal as relaxed in BLYP", "program": "dft", "run_in": "BLYP", "by_quantity": ["Debye temperature, longitudinal speed of sound, transverse speed of sound: BLYP, from the elastic constants"], "in_general": "The elastic constants, from strained cells in the ground state's own method, give the speeds and the Debye temperature. Cahill's model gives the conductivity of a glass, and Slack's formula a rough one for the crystal, with no scattering calculated and the anharmonicity guessed from Poisson's ratio. In our test on 51 measured crystals, with r²SCAN's elastic constants, Slack's was typically off by a factor of 2.6, either way. The ground state's own program gives the stresses. Our own scripts fit the elastic constants to them, and apply the published formulas."}, "structure": {"cell": {"a": 2.971, "c": 3.135}, "sites": [["Cr", "1a", 0, 0, 0], ["B", "2d", "1/3", "2/3", 0.5]], "relaxed_in": "BLYP", "starting_structure": "a measured one from the Crystallography Open Database"}, "values": {"longitudinal_sound_speed_of_a_polycrystal_in_km/s": 9.31, "shear_sound_speed_of_a_polycrystal_in_km/s": 5.64, "Debye_mean_of_the_sound_speeds_in_km/s": 6.16, "highest_sound_speed_in_any_direction_in_km/s": 10.46, "lowest_sound_speed_in_any_direction_in_km/s": 4.72, "acoustic_impedance_of_a_polycrystal_in_MRayl": 47.5, "Debye_temperature_from_the_elastic_constants_in_K": 917, "least_lattice_thermal_conductivity_at_300_K_by_Cahill's_model_in_W/(m_K)": 1.81, "lattice_thermal_conductivity_at_300_K_by_Slack's_formula_in_W/(m_K)": null}, "notes_on_the_results": {"notes": ["Sound, from the elastic constants by the DFT code's BLYP: in a polycrystal 9.31 km/s lengthwise and 5.64 in shear, from a bulk modulus of 226 GPa, a shear modulus of 163 GPa and a density of 5.10 g/cm³. Its acoustic impedance is 47.5 MRayl.", "The three waves' speeds in km/s are 10.46, 6.55 and 4.72 along a; 8.68, 4.72 and 4.72 along c. Over all directions they range from 4.72 to 10.46.", "Debye temperature: 917 K, from a mean speed of 6.16 km/s, which is over the single crystal's directions and weights the slowest waves most.", "Cahill's model gives 1.81 W/(m K) at 300 K for the conductivity that its lattice would have as a glass, which is roughly the least that it could have.", "In BLYP it is a metal, whose electrons carry and scatter heat, so Slack's estimate is left out."]}, "run_times": {"this_calculation": ["BLYP relaxation in a fixed cell for the elastic constants, 7 runs (6 atoms, 6,578 k-points, spin-polarised): from 16 s (1 step) to 72 s (3 steps) on 16 vCPUs, summing to 4.4 min."]}}